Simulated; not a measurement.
{"formula": "ScAgGa", "space_group": "P-6m2", "property": "relaxed structure and formation energy", "method": {"name": "r²SCAN", "program": "dft", "known_error": "On alloys and other crystals with few anions or none in our tests, it missed measured formation enthalpies by 0.05 eV per atom and volumes by 1.5% on average. Its competing phases and elements may have used any of our builds. Put on one zero, their energies agreed within 0.13 meV per atom in nine of ten, but about one magnetic run in fifty ended in another state."}, "notes": ["A learned potential took the relaxation's first steps, and DFT finished it. No distortion of lower symmetry was looked for, except any that an order of spins or orbitals brings, so the crystal may be unstable against one.", "The hull is built from a list of measured and predicted phases of these elements, in the same method. Most of those were relaxed by a learned potential and then loosely by DFT, which in a few left the potential's cell as it was.", "In our tests the cohesive energies of 22 transition metals missed by 0.4 eV per atom on average, and a compound carries its elements' errors in proportion.", "The states at the Fermi level are averaged over about 0.1 eV.", "The formation energy is relative to hcp Sc (ferromagnetic in r²SCAN, unlike the real metal; the moments lower that metal by about 40 meV per Sc atom), fcc Ag and α-Ga."], "caution": "Some of these results are doubtful; see the notes after them.", "structure": {"cell": {"a": 4.481, "c": 3.169}, "sites": [["Sc", "1a", 0, 0, 0], ["Ag", "1d", "1/3", "2/3", 0.5], ["Ga", "1f", "2/3", "1/3", 0.5]], "relaxed_in": "r²SCAN", "before_relaxation": {"source": "a calculated one from the Alexandria database", "space_group": "P-6m2", "cell": {"a": 4.545, "c": 3.13}, "sites": [["Sc", "1a", 0, 0, 0], ["Ag", "1d", "1/3", "2/3", 0.5], ["Ga", "1f", "2/3", "1/3", 0.5]]}}, "values": {"formation_energy_eV_per_atom": -0.467, "energy_above_hull_meV_per_atom": 7, "cohesive_energy_eV_per_atom": 3.71, "band_gap_eV": 0.0, "states_at_fermi_level_per_eV_per_atom": 0.58, "unenhanced_sommerfeld_coefficient_mJ_per_K2_per_mol_of_atoms": 1.37, "density_g_per_cm3": 6.71, "volume_Å3_per_atom": 18.37, "magnetic_order": "ferromagnetic", "kind_of_order_is_decided_in_this_method": true, "net_moment_μB_per_formula_unit": 0.26, "dimensions_of_bonding": 3, "is_polar": false, "nearest_neighbours_Å": {"Ag–Ga": 2.59, "Sc–Ag": 3.03}, "neighbours": {"Sc": "6 Ag at 3.03 Å, 6 Ga at 3.03 Å and 2 Sc at 3.17 Å", "Ag": "3 Ga at 2.59 Å, 6 Sc at 3.03 Å and 2 Ag at 3.17 Å", "Ga": "3 Ag at 2.59 Å, 6 Sc at 3.03 Å and 2 Ga at 3.17 Å"}, "lowest_mixture_of_other_formulas": [{"formula": "Sc2AgGa2", "space_group": "P4/mbm", "share_of_atoms": 0.476, "formation_energy_eV_per_atom": -0.562, "structure_is_from": "OQMD"}, {"formula": "Sc2AgGa3", "space_group": "P3m1", "share_of_atoms": 0.286, "formation_energy_eV_per_atom": -0.56, "structure_is_by_analogy": true}, {"formula": "ScAg4", "space_group": "I4/m", "share_of_atoms": 0.238, "formation_energy_eV_per_atom": -0.187, "structure_is_from": "the Materials Project"}], "energy_above_that_mixture_meV_per_atom": 5}, "notes_on_the_results": {"notes": ["The crystal lies 7 meV per atom above another structure of this formula, one built by analogy with a form of CeAgGa, in space group Imm2. That structure has a formation energy of −0.474 eV per atom and 18.5 Å³ per atom, and is listed with 6 atoms in its primitive cell. On its own mesh of k-points, that structure's gap is zero in r²SCAN.", "The relaxed crystal is itself among the listed phases, one from Alexandria.", "DFT often gives a metal weak moments that the real one lacks, so this one's may not be real."]}, "run_times": {"relaxation_and_ground_state": ["The learned potential PET-MAD, first guess at the structure, which DFT may not use (3 atoms): 12 s on 4 vCPUs (Intel Xeon).", "r²SCAN single point, 9 runs: from 4 s (3 atoms, 704 k-points, light settings) to 83 s (12 atoms, 192 k-points, spin-polarised, light settings) on 4 vCPUs, summing to 4.0 min.", "r²SCAN relaxation, 3 runs (3 atoms, 5 steps): from 12 s (972 k-points, spin-polarised) to 86 s (4,725 k-points, spin-polarised) on 4 vCPUs, summing to 2.2 min.", "r²SCAN single point with band energies (3 atoms, 4,725 k-points, bands at 317 k-points, spin-polarised): 72 s on 4 vCPUs (Intel Xeon Platinum 8375C).", "Together these used 30 vCPU-minutes."]}}